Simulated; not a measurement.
{"kind": "the pinning of a ferroelectric domain wall by a point defect", "material": "HfO₂", "phase": "the polar orthorhombic phase (Pca2₁), with its long axis a, its polar and spacer layers of oxygen stacked along b, and its polar axis c. Its non-polar parent is taken as the cubic fluorite", "condition": "on its own relaxed lattice", "wall": "180° wall on (100), with the tetragonal pattern kept and the polar layers in register", "domains": "B is A under the operation (−a,b,−c) about a cation's site of the cubic fluorite. The tetragonal pattern is the oxygen columns' alternating shift along a.", "route": "As the wall moves, each oxygen stays within its own tetrahedron of cations.", "defect": "Al in place of Hf paired with a vacancy of O, with a charge of +1", "site": "at (0, 0, 0) and (0.25, −0.25, −0.25) of the non-polar parent's cell. The oxygen's site has 3 cation neighbours in A and 3 in B", "method": "Plane-wave PAW DFT at 0 K, with no applied field and no zero-point energy, in our DFT code, whose builds are named with the runs below. The main method is r²SCAN+rVV10, on whose forces the structures were relaxed. The periodic cell has 192 sites and two walls, and is 42 Å long. Its vectors are held at the clean cell's, midway through a step. The defect repeats every 7.1 Å along the wall, one to 51 Å², and every energy is for that area. A uniform background balances its charge, with no correction. Its images make a charged sheet, whose field can attract a wall that is more polarisable than a domain. One wall was put at 6 places, 2.6 Å apart. At each, the defect began on its own site, wherever the switching had carried that, and its diffusion wasn't searched. Deep in a domain the defect lies 12.4 Å or more from either wall. Each time DFT relaxed it, the learned potential PET-MAD then relaxed 11 shaken copies, and DFT tried the lowest other forms that it found, and those from the wall's other places, if any. PET-MAD also relaxed up to 24 starts each time with one nearby oxygen moved by about 1 Å. DFT tried up to three low forms from those, and any like forms from the other places, short of a hop, which lowered none of the structures. Switching carries one part of the defect along, and a wall that leaves it behind wasn't calculated. A wall's stated distance leaves out any slide or lean of under a fifth of a step. At its lowest place, the host's moves and any empty site count from a clean cell whose wall lies only about there, which can shift them by 0.1 Å or more. A climbing elastic band joins each place to the next. It began on the clean wall's path, and on another too where PET-MAD found a lower one from other orders of the moving rows. The values in r²SCAN, PBEsol, LDA and HSE06 are single points on the main method's structures, stretched to each one's own lattice, which tend to agree better than separate relaxations would. Our DFT code's energies are on a shifted 2×2×1 k-mesh, at a cutoff of 540 eV (510 in HSE06). Its search for lower electronic states was on for each of those points, which were closed shells, without spin.", "numerical_checks": "For 55 cases in AlN, GaN and ZnO, a cell of 1.5 or 2 times the area, with longer columns, changed 54 bindings by 0.012 eV on average (7% of their mean size, and 0.15 eV at most, though some under 0.04 eV rose by half or more), and one by 0.22 eV, or 46% (GaN's N vacancy with a charge of +3, which took another form in the wider cell). But the barrier through the defect, less the clean wall's, fell in 46 of the 47 that have one, on average by about 100% of its mean size, and in nine enough to change its sign. For six at HfO₂'s Pbca wall, at twice the area, they were 7% and 104%, and for a charged vacancy the second changed sign. At another of HfO₂'s (010) walls three bindings fell by 8 to 38%, most for a charged vacancy that had held the wall partway through a step. So barriers, and such bindings, hold only for the cell that is named. Other walls of fluorites, and the niobates, hadn't been compared so. In 16 cases VASP's bindings on the same structures differed by 4% on average. Three times as many shaken copies changed none of 15 defects in AlN, HfO₂ and PbTiO₃ by over 1 meV, but shakes can miss a lower form altogether. Only fluorites can have had such starts, and the method says if they did. ", "series": ["The 180° wall on (100), with the tetragonal pattern kept and the polar layers in register, moving so that each oxygen stays within its own tetrahedron of cations, in HfO₂, on its own relaxed lattice, with a defect at (0, 0, 0) and (0.25, −0.25, −0.25) of the non-polar parent's cell, in a supercell of 192 sites, changing the defect", "The 180° wall on (100), with the tetragonal pattern kept and the polar layers in register, moving so that each oxygen stays within its own tetrahedron of cations, with Al in place of a cation paired with a vacancy of O, with a charge of +1, at (0, 0, 0) and (0.25, −0.25, −0.25) of the non-polar parent's cell, in a supercell of 192 sites, changing the crystal"], "lab_check": "No measured wall energy, barrier or binding energy was found for HfO₂ or ZrO₂, so these values are unchecked. Of the first twelve 180° walls calculated in Hf₀.₅Zr₀.₅O₂, the main method's lowest is the one that is locally Pbca, which is the one that has been imaged (PMC8814215). That is a weak test, since earlier calculations agree. A preprint's line scans find more La at two of HfO₂'s walls than in the domains (arXiv:2603.15041), and our mark, set beforehand, was that La paired with a vacancy binds by over 0.05 eV at more than half of the walls. It does so at four of the six that were calculated, one of them by only 0.07 eV, and the other two give no binding, since the vacancy hops. That too is weak, as it tests only a sign, and our rule for telling a hop was settled after those runs.", "doubts": ["A free wall's step shifts one domain by 0.7 Å against the other. The fixed cell hinders that, which favours places midway through a step.", "Some of these results are doubtful; see the notes after them."], "frame": "The wall lies in the xy plane, with the domain A above it and B below, and a step moves it upwards, so that B grows. From the non-polar parent, A's cations are shifted against its anions towards +x, and B's towards −x, and at a 90° wall both towards +z as well. A row is a line of atoms along x.", "meanings": "The binding energy is how far the lowest of the wall's places lies below the defect deep in the domain that it prefers. It's about zero or negative for a defect that repels the wall. It's counted from the named site, and another may be far lower even in a domain.", "binding_energy_eV": {"r²SCAN+rVV10": 0.357, "r²SCAN": 0.273, "PBEsol": 0.302, "LDA": 0.385, "HSE06": 0.218}, "clean_wall's_barrier_eV": {"r²SCAN+rVV10": 0.308, "r²SCAN": 0.321, "PBEsol": 0.321, "LDA": 0.316, "HSE06": 0.337}, "from_the_last_filled_level_to_the_first_empty_one_on_the_k-mesh_deep_in_A_deep_in_B_and_at_the_lowest_place_eV": {"about": "The charged sheet bends the bands across this cell, which can narrow these by 1 eV or more, and in a squat cell its images can widen them. So they're neither the crystal's gap nor a lone defect's level.", "r²SCAN+rVV10": [3.53, 3.68, 3.84], "HSE06": [4.59, 4.78, 4.93], "with_the_walls_and_no_defect": {"r²SCAN+rVV10": 4.85, "HSE06": 6.02}}, "structure_in_r²SCAN+rVV10": {"about": "The atoms within 3.9 Å of the first-named part of the defect at the lowest of the wall's places, in Å from it.", "atoms": ["Al 0.000 0.000 0.000", "O -0.964 -1.152 -1.050", "O 1.017 1.184 -0.966", "O 0.733 0.792 1.517", "O 1.542 -1.105 -0.175", "O -1.433 1.249 -0.535", "O -1.685 0.895 2.120", "Hf 2.036 2.092 0.647", "Hf 2.312 -0.179 -1.948", "O 1.092 -1.760 2.298", "Hf -0.264 2.244 -2.251", "Hf -2.751 -0.122 -1.798", "Hf -0.261 -2.791 -2.182", "O 1.531 -1.831 -2.736", "O -1.511 0.840 -3.202", "Hf -2.839 2.174 0.775", "Hf 2.205 -2.844 0.775", "O 1.015 0.869 -3.476", "O -3.588 -1.153 -0.120", "Hf -0.233 2.020 3.178", "O 3.514 1.261 -0.620", "Hf 2.387 -0.346 3.037"]}, "notes_on_the_results": {"doubts": ["At 2 of its places the flat wall was no minimum, and all or part of it moved with no barrier.", "The clean barrier in this cell is 12% below that of the same wall in its narrowest cell, for equal areas.", "At its lowest place the wall is partway through a step. Holding it there costs more for a larger area, so the binding depends on the defects' spacing."]}, "run_times": ["r²SCAN+rVV10 relaxation of the unit cell in our DFT code, with starts or steps proposed by the learned potential PET-MAD, and its Berry phases (12 atoms): 73 s on 8 vCPUs (AMD EPYC).", "r²SCAN+rVV10 relaxations and elastic bands of a clean wall in our DFT code, with starts or steps proposed by the learned potential PET-MAD (96 atoms): 3,454 s on 8 vCPUs (AMD EPYC).", "r²SCAN+rVV10 single points in our DFT code, with a search for lower electronic states (96 atoms): 697 s on 8 vCPUs (AMD EPYC).", "r²SCAN+rVV10 relaxations and elastic bands of the clean wall in the defect's cell, in our DFT code, with starts or steps proposed by the learned potential PET-MAD (192 atoms): 2,606 s on 32 vCPUs (AMD EPYC).", "r²SCAN+rVV10 relaxations of the defect with the wall at one place, in our DFT code, with starts or steps proposed by the learned potential PET-MAD, 8 runs (191 atoms): 404 to 1,187 s each on 16 vCPUs (AMD EPYC, Intel Xeon).", "r²SCAN+rVV10 relaxations in our DFT code, where the defect's forms at the wall's places differed, from each other's, 2 runs (191 atoms): 1,149 to 3,176 s each on 16 vCPUs (AMD EPYC, Intel Xeon).", "a search by the learned potential PET-MAD for forms of the defect with one anion moved far, and r²SCAN+rVV10 relaxations in our DFT code of any low ones, 8 runs (191 atoms): 234 to 1,008 s each on 16 vCPUs (AMD EPYC, Intel Xeon).", "r²SCAN+rVV10 elastic bands of one step of the wall, in our DFT code, with starts or steps proposed by the learned potential PET-MAD, 4 runs (191 atoms): 2,667 to 7,997 s each on 16 vCPUs (Intel Xeon).", "r²SCAN+rVV10 single points in our DFT code, with a search for lower electronic states, 2 runs (191 to 192 atoms): 1,169 to 2,318 s each on 16 vCPUs (AMD EPYC).", "r²SCAN relaxation of the unit cell in our DFT code, with starts or steps proposed by the learned potential PET-MAD, and its Berry phases (12 atoms): 61 s on 8 vCPUs (AMD EPYC).", "r²SCAN single points in our DFT code, with a search for lower electronic states, 2 runs (191 to 192 atoms): 1,146 to 2,409 s each on 16 vCPUs (AMD EPYC).", "PBEsol relaxation of the unit cell in our DFT code, with starts or steps proposed by the learned potential PET-MAD, and its Berry phases (12 atoms): 63 s on 8 vCPUs (AMD EPYC).", "PBEsol single points in our DFT code, with a search for lower electronic states, 2 runs (191 to 192 atoms): 296 to 639 s each on 16 vCPUs (AMD EPYC).", "LDA relaxation of the unit cell in our DFT code, with starts or steps proposed by the learned potential PET-MAD, and its Berry phases (12 atoms): 55 s on 8 vCPUs (AMD EPYC).", "LDA single points in our DFT code, with a search for lower electronic states, 2 runs (191 to 192 atoms): 282 to 2,707 s each on 16 vCPUs (AMD EPYC, Intel Xeon).", "HSE06 relaxation of the unit cell in our DFT code, with starts or steps proposed by the learned potential PET-MAD (12 atoms): 63 s on 8 vCPUs (AMD EPYC).", "HSE06 single points in our DFT code, with a search for lower electronic states, 2 runs (191 to 192 atoms): 195 to 306 s each on one H100."]}